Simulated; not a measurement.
{"formula": "Na2CuCl4", "space_group": "C2/m", "property": "refractive index and optical absorption", "method": {"name": "r²SCAN by independent particles, moved to HSE06's gap, without excitons, local fields, phonons or spin–orbit coupling", "program": "dft", "known_error": "We have no test on magnets, and in our tests on 54 other crystals with direct gaps over 1.2 eV, it missed the refractive index measured below the gap by 3% on average."}, "notes": ["The onsets share the error of HSE06's gap. In our tests on 44 magnetic insulators of 3d metals, HSE06 missed the measured gap, mostly an edge of absorption, by 0.7 eV on average, and was usually too wide.", "The remaining notes are on the crystal's structure and ground state.", "r²SCAN can choose the wrong magnetic order, or give one to a crystal that really has none."], "caution": "Some of these results are doubtful; see the notes after them.", "values": {"refractive_index_at_long_wavelengths": 1.67, "electronic_permittivity": 2.78, "refractive_index_at_589_nm": 1.7, "refractive_index_at_589_nm_by_polarisation": {"at 43° from c": 1.59, "along b": 1.75, "at 44° from a": 1.77}, "birefringence_at_long_wavelengths": 0.142, "birefringence_at_589_nm": 0.173, "abbe_number": 20, "onset_of_direct_absorption_at_1_per_μm_eV": 3.16, "onset_above_band_gap_eV": 0.15, "onset_of_direct_absorption_at_10_per_μm_eV": 4.27, "direct_absorption_at_589_nm_per_μm": 0, "efficiency_of_an_ideal_solar_cell_0.5_μm_thick_by_direct_absorption_percent": 2.6}, "structure": {"cell": {"a": 7.971, "b": 10.732, "c": 3.891, "beta": 90.79}, "sites": [["Na", "4e", 0.25, 0.25, 0], ["Cu", "2c", 0, 0, 0.5], ["Cl", "4h", 0, 0.218, 0.5], ["Cl", "4i", 0.2206, 0, 0.8797]], "relaxed_in": "r²SCAN", "starting_structure": "a calculated one, made by putting other elements into a structure from the Materials Project or the Crystallography Open Database and relaxing it with the learned potential PET-OMat"}, "ground_state": {"method": "r²SCAN", "program": "dft", "energy_above_hull_meV_per_atom": 17, "magnetic_order": "antiferromagnetic"}, "notes_on_the_results": {"notes": ["Every transition is moved up by 1.77 eV, which makes the least direct gap 3.13 eV, as in HSE06. The band gap in HSE06 is 3.01 eV, and without phonons nothing is absorbed between the two.", "The transition across r²SCAN's least direct gap is forbidden or nearly so: its Kane energy 2|p|²/m is under 0.01 eV. No transition at that point up to 3.0 eV higher has a mean Kane energy of 1 eV.", "The polarisations' onsets lie close together: their spread, from where one reaches 1 per μm to where all do, is 0.04 eV.", "Up to 10 eV, the mean ε₂, smoothed by 0.1 eV, has peaks of 0.35 at 3.3 eV, 1.4 at 4.5 eV and 2.3 at 5.7 eV.", "Sunlight (AM1.5G) offers 1.8 mA/cm² above the band gap of 3.01 eV, of which a film 500 nm thick on a mirror, with no reflection at its front, absorbs 1.1 by direct transitions. With only the radiative loss of a perfect absorber with that gap, a film's efficiency would be 2.6%. That is as uncertain as the absorption near the edge.", "The shift exceeds the gap that it corrects, so the strength of the absorption near the edge is uncertain. Where that absorption is strong, the index is uncertain too, even at long wavelengths. In a magnet one shift for all transitions is crude, and those within an ion's own shell, which colour many such crystals, are missing.", "The remaining notes are on the crystal's structure and ground state.", "Without a U, the gap in r²SCAN of a compound with moments on an open d shell can be several times too narrow."]}, "run_times": {"this_property": ["HSE06 single point with band energies (14 atoms, 3×3×3 k-mesh, bands at 6 k-points, spin-polarised): 48 s on 16 vCPUs (Intel Xeon).", "r²SCAN single point with independent-particle optics (14 atoms, 128 k-points, 64-point k-mesh for the optics, 127 bands, k·p interpolation between the k-points, spin-polarised): 95 s on 16 vCPUs (Intel Xeon).", "r²SCAN single point with independent-particle optics (14 atoms, 128 k-points, 1 k-point for the optics, 21 empty bands, spin-polarised): 16 s on 16 vCPUs (Intel Xeon).", "Together these used 42 vCPU-minutes."]}}